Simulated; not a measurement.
{"material": "ZrZn₂ on AlGaN₂(10-10)", "family": "contacts to nitride semiconductors", "design": {"semiconductor": "AlGaN2", "face": "(10-10)", "contact": "ZrZn2"}, "name": "ZrZn₂ on AlGaN₂(10-10)", "semiconductor": "AlGaN2", "semiconductor_face": "(10-10)", "contact": "ZrZn2", "contact_structure": "relaxed from COD 1540924", "contact_space_group": "Fd-3m", "spin": "none, so any magnetic order is left out", "terminating_element": null, "segregated_element": null, "method": "Periodic cells of alternating semiconductor and contact, each with two interfaces and its own orientation of the contact, which takes the strain. The learned potential PET-MAD chose each cell's endings and arrangement. Our DFT code then relaxed all but the semiconductor's middle in r²SCAN (PAW, 480 eV). A barrier joins r²SCAN's Fermi level to the bulk's HSE06 band edges through the electrostatic potential in that middle, with spin–orbit coupling in the valence edge. It is the named face's, and the interface energy is the mean of that face's and the opposite one's. The interface energy is against the bulk semiconductor and the strained contact, whose strain energy is the learned potential's, at the chemical potentials given, which are in the middle of any range that is left free, and against the pure element for any added atoms. That with no reservoir has each cell at the potentials that favour it least, of those that the two crystals allow with the difference between the two mixed elements held as given. A relaxation has settled once its forces are under 0.12 eV/Å and the next step promises under 0.03 eV, or once they are under 0.35 eV/Å and two steps have gained under 0.03 eV.", "check_against_measurements": {"summary": "This method failed its comparison with measurements on such contacts. Against published electron barriers of 13 contacts on GaN and AlN, it was 1.16 eV off (root mean square), though studies of n-type and p-type layers differ by more than that among themselves. Within one study, the difference between two contacts was 1.00 eV off, which is worse than the 0.42 eV of predicting none. AlGaN₂, BN, most compounds and interface energies are unchecked. That comparison came before the search was made to favour stoichiometric faces, and a rerun of most of its cases was still worse than predicting none. The calculated gaps of GaN and AlN are 3.15 and 5.61 eV, against a measured 3.43 (Liu et al., MRS Proceedings) and 6.02 (Physical Review B 82, 075208, 2010). So these values are this method's, and aren't known to be a real contact's.", "properties": {}}, "notes": ["this face is nonpolar, but the ordered crystal's two sides differ, so the barrier is one side's, and is rough, as the potential's slope in the semiconductor's middle is followed in a straight line to the face", "every interface is clean and at 0 K; the search lets the outer 3 to 4 Å of each crystal mix, which for a reactive metal can take up most or all of the contact, as that may be only 11 Å thick", "the search is short and can miss the lowest arrangement, and the barriers have no image lowering or band bending", "the k-mesh is shifted to leave out the zone's centre, so states at a band's very edge aren't sampled; a negative barrier means that the Fermi level lies in the band, and its size is rough", "VASP supplied the band edges' small steps from the k-mesh to the true extrema, and the spin–orbit shift", "the two mixed elements' chemical potentials differ as the energies of formation of AlN and GaN do, or as nearly as the contact allows", "in choosing the cells, any more or less N than a stoichiometric face has was priced at whichever end of the semiconductor's range of chemical potentials favours it least", "AlGaN₂ is an ordered crystal, which stands for the alloy with equal parts"], "caution": "Some of these results are doubtful; see the notes after them.", "electron_barrier_eV": 1.23, "hole_barrier_eV": 2.95, "hse06_band_gap_eV": 4.18, "interface_energy_J_per_m2": 0.09, "interface_energy_with_no_reservoir_J_per_m2": 0.3, "values_are": "means over the cells", "cells_without_a_result": 0, "barrier_standard_error_eV": 0.27, "barrier_standard_error_is": "from the 0.27 eV by which such a contact's cells usually scatter", "chemical_potentials_against_the_elements_eV": {"Al": -2.6, "Ga": -0.65, "N": -0.65, "Zr": -0.5, "Zn": -0.25}, "cells": [{"contact_face": "(111)", "contact_strains_percent": [5.0, -1.8], "area_angstrom2": 48.1, "formula": "Al27Ga30N57Zn25Zr15", "electron_barrier_eV": 1.23, "hole_barrier_eV": 2.95, "interface_energy_J_per_m2": 0.09, "rough_electron_barrier_at_the_opposite_face_eV": 1.81, "k_mesh": [6, 4, 1], "largest_force_eV_per_angstrom": 0.105, "relaxation_settled": true, "thickest_mixed_layer_angstrom": 2.9, "contact_atoms": 40, "contact_atoms_over_3.6_angstrom_from_the_semiconductors": 21, "structure_from_the_learned_potential": {"lattice_angstrom": [[0.0, 5.098, 0.0], [-9.436, 0.0, 0.0], [-4.409, -2.186, 40.826]], "species": ["Zn", "Zn", "Zn", "Zn", "Zn", "Zn", "Zn", "Zr", "Zr", "Zr", "Ga", "Ga", "N", "N", "Ga", "N", "N", "N", "Al", "Al", "N", "Al", "Ga", "Ga", "N", "N", "N", "Ga", "N", "N", "Al", "Al", "Al", "N", "N", "N", "N", "Ga", "Ga", "Ga", "Al", "N", "Al", "N", "Al", "N", "Ga", "N", "Ga", "N", "Ga", "N", "Al", "N", "Al", "N", "Al", "N", "Ga", "N", "Ga", "N", "Ga", "N", "Al", "N", "Al", "N", "Al", "N", "Ga", "N", "Ga", "N", "Ga", "N", "Al", "N", "Al", "N", "Al", "N", "Ga", "N", "Ga", "N", "Ga", "N", "Al", "N", "Al", "N", "Al", "N", "Ga", "N", "Ga", "N", "Ga", "N", "Al", "Al", "Al", "N", "N", "N", "Ga", "N", "N", "Ga", "Ga", "N", "Al", "N", "Al", "N", "Al", "N", "N", "N", "N", "Ga", "Zr", "Zr", "Zr", "Zn", "Zn", "Ga", "Zr", "Ga", "Zn", "Zn", "Zn", "Zn", "Zn", "Zn", "Zr", "Zr", "Zn", "Zn", "Zr", "Zr", "Zn", "Zn", "Zn", "Zn", "Zn", "Zn", "Zr", "Zr", "Zn", "Zn", "Zr", "Zr"], "cartesian_positions_angstrom": [[-0.91, 3.832, -16.814], [-3.349, 5.138, -16.708], [-5.746, 1.302, -16.689], [-5.831, 3.948, -16.668], [-0.96, 1.306, -16.68], [-8.118, 2.564, -16.514], [-3.867, 2.778, -15.416], [-7.886, 5.104, -14.509], [-1.605, 4.895, -14.239], [-4.742, 0.172, -14.187], [-6.542, 2.746, -13.349], [-0.045, 2.623, -13.308], [-9.426, 0.569, -13.185], [-6.406, 0.709, -13.147], [-2.889, 2.581, -13.158], [-3.096, 0.598, -13.026], [-6.299, 3.232, -11.423], [-9.432, 3.194, -11.384], [-6.323, 5.128, -11.324], [-9.424, 5.094, -11.33], [-3.134, 3.196, -11.339], [-3.137, 5.086, -11.237], [-4.743, 2.544, -10.48], [-7.863, 2.554, -10.464], [-4.74, 0.58, -10.438], [-7.875, 0.591, -10.433], [-1.55, 0.571, -10.414], [-1.544, 2.533, -10.422], [-4.724, 3.207, -8.658], [-7.862, 3.21, -8.646], [-7.866, 5.104, -8.608], [-4.729, 5.1, -8.607], [-1.562, 5.098, -8.59], [-1.568, 3.207, -8.624], [-3.15, 0.577, -7.721], [-6.295, 0.582, -7.716], [-9.43, 0.582, -7.708], [-3.152, 2.544, -7.724], [-6.291, 2.548, -7.722], [-9.429, 2.545, -7.712], [-6.291, 0.009, -5.894], [-6.291, 3.211, -5.912], [-3.146, 0.007, -5.895], [-3.147, 3.209, -5.913], [-9.434, 0.008, -5.889], [-9.435, 3.212, -5.906], [-7.864, 2.55, -4.994], [-7.864, 0.584, -4.994], [-4.718, 2.55, -4.994], [-4.718, 0.584, -4.994], [-1.573, 2.55, -4.994], [-1.573, 0.584, -4.994], [-4.718, 0.012, -3.178], [-4.718, 3.217, -3.178], [-1.573, 0.012, -3.178], [-1.573, 3.217, -3.178], [-7.864, 0.012, -3.178], [-7.864, 3.217, -3.178], [-6.291, 2.55, -2.27], [-6.291, 0.584, -2.27], [-3.145, 2.55, -2.27], [-3.145, 0.584, -2.27], [-9.436, 2.55, -2.27], [-9.436, 0.584, -2.27], [-3.145, 0.012, -0.454], [-3.145, 3.217, -0.454], [-9.436, 0.012, -0.454], [-9.436, 3.217, -0.454], [-6.291, 0.012, -0.454], [-6.291, 3.217, -0.454], [-4.718, 2.55, 0.454], [-4.718, 0.584, 0.454], [-1.573, 2.55, 0.454], [-1.573, 0.584, 0.454], [-7.864, 2.55, 0.454], [-7.864, 0.584, 0.454], [-1.573, 0.012, 2.27], [-1.573, 3.217, 2.27], [-7.864, 0.012, 2.27], [-7.864, 3.217, 2.27], [-4.718, 0.012, 2.27], [-4.718, 3.217, 2.27], [-3.145, 2.55, 3.178], [-3.145, 0.584, 3.178], [-9.436, 2.55, 3.178], [-9.436, 0.584, 3.178], [-6.291, 2.55, 3.178], [-6.291, 0.584, 3.178], [-9.436, 0.012, 4.994], [-9.436, 3.217, 4.994], [-6.291, 0.012, 4.994], [-6.291, 3.217, 4.994], [-3.145, 0.012, 4.994], [-3.145, 3.217, 4.994], [-1.576, 2.552, 5.888], [-1.576, 0.587, 5.919], [-7.861, 2.549, 5.874], [-7.865, 0.589, 5.904], [-4.717, 2.552, 5.891], [-4.713, 0.587, 5.918], [-7.866, 5.109, 7.696], [-4.704, 5.106, 7.713], [-1.577, 5.108, 7.718], [-7.857, 3.219, 7.701], [-1.589, 3.214, 7.732], [-4.715, 3.212, 7.739], [-9.427, 2.549, 8.567], [-6.286, 0.589, 8.606], [-0.003, 0.596, 8.628], [-6.302, 2.547, 8.6], [-3.154, 2.537, 8.625], [-3.139, 0.574, 8.68], [-6.292, 5.121, 10.382], [-9.374, 3.262, 10.369], [-9.42, 5.147, 10.434], [-6.345, 3.239, 10.45], [-3.134, 5.13, 10.506], [-3.188, 3.21, 10.495], [-7.829, 0.62, 11.281], [-4.752, 0.534, 11.37], [-1.541, 0.524, 11.47], [-7.899, 2.638, 11.458], [-1.5, 2.651, 11.575], [-4.82, 2.59, 11.7], [-7.675, 0.465, 13.362], [-4.65, 0.086, 13.521], [-9.134, 2.994, 13.747], [-2.939, 2.964, 13.888], [-1.446, 0.372, 13.978], [-5.978, 2.895, 14.438], [-6.133, 0.385, 15.841], [-8.656, 4.254, 15.884], [-3.789, 1.637, 15.906], [-8.672, 1.669, 15.877], [-1.442, 2.965, 15.94], [-3.766, 4.273, 15.947], [-1.503, 0.417, 17.425], [-6.227, 2.945, 17.31], [-7.766, 0.407, 17.892], [-3.051, 2.946, 17.982], [-9.33, 2.958, 18.449], [-4.64, 0.403, 18.424], [-6.986, 4.229, 19.98], [-2.275, 1.68, 20.065], [-9.348, 0.407, 20.023], [-4.634, 2.946, 20.018], [-6.987, 1.675, 19.987], [-2.273, 4.228, 20.063], [-9.342, 2.96, 21.539], [-4.635, 0.389, 21.56], [-6.235, 2.966, 22.064], [-1.499, 0.414, 22.136], [-7.77, 0.404, 22.648], [-3.036, 2.967, 22.788]]}, "structure_relaxed_in_r2scan": {"lattice_angstrom": [[0.0, 5.098, 0.0], [-9.436, 0.0, 0.0], [-4.354, -2.126, 40.782]], "species": ["Zn", "Zn", "Zn", "Zn", "Zn", "Zn", "Zn", "Zr", "Zr", "Zr", "Ga", "Ga", "N", "N", "Ga", "N", "N", "N", "Al", "Al", "N", "Al", "Ga", "Ga", "N", "N", "N", "Ga", "N", "N", "Al", "Al", "Al", "N", "N", "N", "N", "Ga", "Ga", "Ga", "Al", "N", "Al", "N", "Al", "N", "Ga", "N", "Ga", "N", "Ga", "N", "Al", "N", "Al", "N", "Al", "N", "Ga", "N", "Ga", "N", "Ga", "N", "Al", "N", "Al", "N", "Al", "N", "Ga", "N", "Ga", "N", "Ga", "N", "Al", "N", "Al", "N", "Al", "N", "Ga", "N", "Ga", "N", "Ga", "N", "Al", "N", "Al", "N", "Al", "N", "Ga", "N", "Ga", "N", "Ga", "N", "Al", "Al", "Al", "N", "N", "N", "Ga", "N", "N", "Ga", "Ga", "N", "Al", "N", "Al", "N", "Al", "N", "N", "N", "N", "Ga", "Zr", "Zr", "Zr", "Zn", "Zn", "Ga", "Zr", "Ga", "Zn", "Zn", "Zn", "Zn", "Zn", "Zn", "Zr", "Zr", "Zn", "Zn", "Zr", "Zr", "Zn", "Zn", "Zn", "Zn", "Zn", "Zn", "Zr", "Zr", "Zn", "Zn", "Zr", "Zr"], "cartesian_positions_angstrom": [[-0.956, 3.746, -16.812], [-3.378, 5.056, -16.655], [-5.818, 1.234, -16.631], [-5.885, 3.885, -16.661], [-0.997, 1.218, -16.68], [-8.163, 2.513, -16.525], [-4.174, 2.731, -15.284], [-7.898, 4.972, -14.502], [-1.582, 4.84, -14.244], [-4.758, 0.165, -14.137], [-6.466, 2.729, -13.354], [-0.004, 2.624, -13.334], [-9.426, 0.638, -13.18], [-6.426, 0.725, -13.113], [-2.898, 2.582, -13.171], [-3.069, 0.605, -13.015], [-6.282, 3.254, -11.4], [-9.426, 3.227, -11.384], [-6.321, 5.144, -11.324], [-9.423, 5.126, -11.36], [-3.131, 3.21, -11.322], [-3.126, 5.098, -11.246], [-4.733, 2.558, -10.478], [-7.855, 2.576, -10.482], [-4.731, 0.596, -10.422], [-7.875, 0.614, -10.422], [-1.543, 0.594, -10.404], [-1.536, 2.555, -10.44], [-4.719, 3.216, -8.636], [-7.858, 3.222, -8.637], [-7.865, 5.118, -8.621], [-4.725, 5.111, -8.615], [-1.557, 5.111, -8.604], [-1.563, 3.218, -8.615], [-3.144, 0.587, -7.713], [-6.293, 0.592, -7.708], [-9.428, 0.592, -7.699], [-3.146, 2.552, -7.729], [-6.29, 2.555, -7.728], [-9.424, 2.554, -7.72], [-6.292, 0.01, -5.902], [-6.291, 3.213, -5.901], [-3.146, 0.009, -5.904], [-3.146, 3.211, -5.902], [-9.434, 0.01, -5.898], [-9.434, 3.214, -5.896], [-7.864, 2.55, -4.994], [-7.864, 0.584, -4.994], [-4.718, 2.55, -4.994], [-4.718, 0.584, -4.994], [-1.573, 2.55, -4.994], [-1.573, 0.584, -4.994], [-4.718, 0.012, -3.178], [-4.718, 3.217, -3.178], [-1.573, 0.012, -3.178], [-1.573, 3.217, -3.178], [-7.864, 0.012, -3.178], [-7.864, 3.217, -3.178], [-6.291, 2.55, -2.27], [-6.291, 0.584, -2.27], [-3.145, 2.55, -2.27], [-3.145, 0.584, -2.27], [-9.436, 2.55, -2.27], [-9.436, 0.584, -2.27], [-3.145, 0.012, -0.454], [-3.145, 3.217, -0.454], [-9.436, 0.012, -0.454], [-9.436, 3.217, -0.454], [-6.291, 0.012, -0.454], [-6.291, 3.217, -0.454], [-4.718, 2.55, 0.454], [-4.718, 0.584, 0.454], [-1.573, 2.55, 0.454], [-1.573, 0.584, 0.454], [-7.864, 2.55, 0.454], [-7.864, 0.584, 0.454], [-1.573, 0.012, 2.27], [-1.573, 3.217, 2.27], [-7.864, 0.012, 2.27], [-7.864, 3.217, 2.27], [-4.718, 0.012, 2.27], [-4.718, 3.217, 2.27], [-3.145, 2.55, 3.178], [-3.145, 0.584, 3.178], [-9.436, 2.55, 3.178], [-9.436, 0.584, 3.178], [-6.291, 2.55, 3.178], [-6.291, 0.584, 3.178], [-9.436, 0.012, 4.994], [-9.436, 3.217, 4.994], [-6.291, 0.012, 4.994], [-6.291, 3.217, 4.994], [-3.145, 0.012, 4.994], [-3.145, 3.217, 4.994], [-1.575, 2.552, 5.901], [-1.574, 0.589, 5.902], [-7.86, 2.549, 5.891], [-7.863, 0.59, 5.893], [-4.72, 2.553, 5.908], [-4.715, 0.589, 5.905], [-7.862, 5.115, 7.707], [-4.709, 5.114, 7.723], [-1.571, 5.114, 7.72], [-7.849, 3.223, 7.695], [-1.583, 3.22, 7.718], [-4.723, 3.218, 7.734], [-9.42, 2.556, 8.587], [-6.286, 0.6, 8.601], [0.002, 0.605, 8.605], [-6.305, 2.558, 8.646], [-3.152, 2.546, 8.633], [-3.136, 0.588, 8.642], [-6.292, 5.141, 10.409], [-9.35, 3.278, 10.352], [-9.403, 5.16, 10.437], [-6.34, 3.256, 10.467], [-3.127, 5.142, 10.482], [-3.191, 3.226, 10.459], [-7.828, 0.65, 11.28], [-4.724, 0.592, 11.309], [-1.541, 0.56, 11.399], [-7.909, 2.667, 11.542], [-1.489, 2.691, 11.567], [-4.788, 2.604, 11.7], [-7.745, 0.307, 13.358], [-4.686, 0.133, 13.536], [-9.215, 2.934, 13.753], [-2.922, 2.946, 13.869], [-1.499, 0.354, 13.857], [-6.054, 2.903, 14.434], [-6.164, 0.393, 15.855], [-8.677, 4.198, 15.893], [-3.822, 1.619, 15.876], [-8.668, 1.625, 15.869], [-1.442, 2.918, 15.924], [-3.812, 4.249, 15.921], [-1.51, 0.39, 17.396], [-6.22, 2.942, 17.315], [-7.795, 0.386, 17.897], [-3.074, 2.934, 17.967], [-9.366, 2.932, 18.466], [-4.653, 0.387, 18.432], [-6.997, 4.213, 19.976], [-2.297, 1.667, 20.056], [-9.357, 0.392, 20.024], [-4.646, 2.929, 19.99], [-6.994, 1.659, 19.981], [-2.285, 4.212, 20.052], [-9.331, 2.956, 21.531], [-4.636, 0.37, 21.546], [-6.247, 2.952, 22.047], [-1.481, 0.396, 22.117], [-7.789, 0.396, 22.705], [-3.026, 2.943, 22.801]]}}], "notes_on_the_results": {"notes": ["in its cell the two crystals have mixed, so the interface isn't abrupt: the barrier there is that of the mixed layer found, and not of the contact's own crystal and face, and the interface energy includes the heat of that reaction, as far as this thin cell and short search let it go", "the search could add or remove atoms at the chemical potentials given, as if from a reservoir, and the interface energy includes what that gained; had the two crystals been their only source, with pure elements left over or the alloy's proportions shifted, the same cells would give 0.30 J/m², or less if those elements reacted in turn"]}, "run_times": ["structure search with the learned potential PET-MAD (154 atoms): 529 s on 16 vCPUs (Intel Xeon).", "r²SCAN relaxation in our DFT code (154 atoms): 260 s on 16 vCPUs (AMD EPYC).", "r²SCAN single point in our DFT code (154 atoms): 1,336 s on 16 vCPUs (AMD EPYC)."]}